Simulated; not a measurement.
{"formula": "TiNiPd", "space_group": "C2/m", "property": "electric field gradients and quadrupole couplings", "method": {"name": "r²SCAN", "program": "our DFT code", "known_error": "In our tests on 74 crystals, 83 quadrupole couplings of various elements lay typically 10% from the measured ones, and within 25% four times in five, though small ones can be far off."}, "notes": ["The gradients are for atoms at rest. Vzz is the tensor's principal value of largest size. A coupling is the size of eQVzz/h, for the isotope's tabulated quadrupole moment Q (Stone, IAEA, INDC(NDS)-0833, 2021).", "The gradient at Pd is what is left of large parts that cancel. In our repeats of gradients over 0.3 × 10²¹ V/m² that passed our other checks, our DFT code's and VASP's sizes differed by over a quarter at 3 of 36 sites of Pd and 12 of 55 of Pt.", "The gradient at Ni is less sure than the known error says. In our repeats of gradients over 0.3 × 10²¹ V/m² that passed our other checks, our DFT code's and VASP's sizes differed by over a quarter at 17 of 48 sites of Ni and 12 of 44 of Ir, against 4% of all others."], "caution": "Some of these results are doubtful; see the notes after them.", "values": {"sites": {"Ti": {"Vzz_1e21_V_per_m2": -1.62, "asymmetry": 0.2, "Vzz_axis": "along c", "isotope": "49Ti", "quadrupole_coupling_size_MHz": 9.65, "highest_NQR_line_MHz": 2.06}, "Ni": {"Vzz_1e21_V_per_m2": -5.77, "asymmetry": 0.55, "isotope": "61Ni", "quadrupole_coupling_size_MHz": 22.6, "highest_NQR_line_MHz": 11.9}, "Pd": {"Vzz_1e21_V_per_m2": -5.1, "asymmetry": 0.64, "isotope": "105Pd", "quadrupole_coupling_size_MHz": 81.4, "highest_NQR_line_MHz": 22.9}}}, "structure": {"cell": {"a": 8.898, "b": 2.997, "c": 6.615, "beta": 111.48}, "sites": [["Ti", "4i", 0.0097, 0, 0.2376], ["Ni", "4i", 0.348, 0, 0.9516], ["Pd", "4i", 0.3319, 0, 0.3896]], "relaxed_in": "r²SCAN", "starting_structure": "a calculated one from the Alexandria database"}, "ground_state": {"method": "r²SCAN", "program": "our DFT code", "energy_above_hull_meV_per_atom": 25, "magnetic_order": "none"}, "notes_on_the_results": {"notes": ["At Ni and Pd, a coarser mesh of k-points may change the gradient by up to a quarter, or by 0.04 × 10²¹ V/m² where it is small."]}, "run_times": {"this_property": ["Our DFT code, r²SCAN single point with electric field gradients, 2 runs (6 atoms): 20 s (2,304 k-points) and 46 s (5,346 k-points) on 16 vCPUs (AMD EPYC)."]}}